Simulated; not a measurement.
{"material": "amorphous B₀.₉La₀.₁O₁.₅ on GaN", "family": "amorphous insulators on GaN and silicon carbide", "design": {"channel": "GaN", "host": "B", "guest": "La", "share": 0.1, "nitrogen": 0}, "what": "one periodic stack of amorphous B₀.₉La₀.₁O₁.₅ and GaN(0001), with two interfaces", "formula": "Ga120La5B47H18N120O87", "method": "Quenched from the melt with the learned potential PET-MAD, and partly relaxed in r²SCAN with the channel's inner planes held. The barriers use this stack's line-up, HSE06 edges for the channel, and dielectric-dependent PBE0 edges for the vibrating glass. The channel is two mirrored halves, whose backs are capped with hydrogen and face each other across a gap.", "check_against_measurements": {"summary": "Barriers for holes were compared with 18 photoemission values from three groups, mostly of simple oxides on GaN. A change of insulator within one group's values was 0.63 eV off, against 1.03 eV for predicting no change, but among the metal oxides alone it was hardly better than predicting no change. Barriers for electrons failed the same check (1.6 eV off, no better than no change), and oxynitrides, the interface's own dipole and the other properties are unchecked.", "properties": {"barrier for holes": {"bar": "missed, with an error in a change of 0.63 eV, where 0.5 was allowed and predicting no change gives 1.03", "least_change_taken_as_resolved": "0.65 eV"}}, "failed": {"barrier for electrons": "an error in a change of 1.63 eV, against a bar of 0.50 and 1.60 for predicting no change"}}, "known_limit": "Against 12 measured cases on GaN and SiC, ten of this method's conduction edges were within about 0.8 eV, as often high as low. MgO's was about 3 eV too low, and that of an oxide of Al and Ti 1.5 eV too high. So a change in the barrier for electrons between insulators was no better than predicting none.", "caveats": ["By our own rule, a cell is partly crystallised if its cations' strongest Bragg peak is over half a perfect crystal's. Glassy ones have 0.15 to 0.4 of it, and some lie between.", "The hybrid's gaps of these glasses can miss those of real films by about 2 eV either way. Silica's is 9.9 eV against a measured 8.9 (Afanas'ev and Stesmans, 2000), and MgO's barriers on GaN are 2.3 eV for holes and 0.1 for electrons, against a measured 1.2 and 2.8 (Supardan and colleagues, 2019)."], "quench_ps": 13.8, "partly_crystallised": false, "strongest_bragg_peak_of_the_cations": 0.141, "barriers_ev": {"electrons": 4.416, "holes": 1.142}, "r2scan_gap_at_one_k_point_ev": 1.103, "largest_force_left_ev_angstrom": 0.407, "structure_from_learned_potential": {"lattice_angstrom": [[9.567, 5.524, 0.0], [-9.567, 5.524, 0.0], [0.0, 0.0, 47.583]], "sites_fractional": [["Ga", 0.9964, 0.4944, 0.5915], ["Ga", 0.17, 0.8368, 0.5877], ["Ga", 0.0041, 0.0042, 0.5903], ["Ga", 0.168, 0.3279, 0.5899], ["Ga", 0.3336, 0.666, 0.5884], ["Ga", 0.3333, 0.1618, 0.589], ["Ga", 0.5037, 0.4914, 0.5916], ["Ga", 0.6667, 0.8324, 0.5893], ["Ga", 0.5024, 0.9999, 0.5892], ["Ga", 0.6651, 0.3306, 0.5864], ["Ga", 0.8381, 0.6699, 0.5903], ["Ga", 0.8343, 0.1626, 0.5877], ["N", 0.1623, 0.6634, 0.5768], ["N", 0.338, 0.9983, 0.5751], ["N", 0.1704, 0.1652, 0.5751], ["N", 0.3374, 0.4974, 0.578], ["N", 0.4991, 0.831, 0.5754], ["N", 0.4968, 0.3275, 0.5749], ["N", 0.6672, 0.6642, 0.578], ["N", 0.8353, 0.9968, 0.5753], ["N", 0.6691, 0.1658, 0.5748], ["N", 0.8346, 0.5016, 0.5765], ["N", 0.0019, 0.8362, 0.5764], ["N", 0.0011, 0.3323, 0.5767], ["Ga", 0.1655, 0.6658, 0.5354], ["Ga", 0.3346, 0.0003, 0.5346], ["Ga", 0.167, 0.1662, 0.5349], ["Ga", 0.3342, 0.4991, 0.5359], ["Ga", 0.5, 0.8334, 0.5348], ["Ga", 0.4987, 0.3325, 0.5346], ["Ga", 0.6665, 0.6662, 0.5359], ["Ga", 0.834, 0.9994, 0.5348], ["Ga", 0.6667, 0.1661, 0.5344], ["Ga", 0.8344, 0.5009, 0.5353], ["Ga", 0.9999, 0.8342, 0.5352], ["Ga", 0.0003, 0.3336, 0.5353], ["N", 0.0, 0.5, 0.5216], ["N", 0.1667, 0.8333, 0.5216], ["N", 0.0, 0.0, 0.5216], ["N", 0.1667, 0.3333, 0.5216], ["N", 0.3333, 0.6667, 0.5216], ["N", 0.3333, 0.1667, 0.5216], ["N", 0.5, 0.5, 0.5216], ["N", 0.6667, 0.8333, 0.5216], ["N", 0.5, 0.0, 0.5216], ["N", 0.6667, 0.3333, 0.5216], ["N", 0.8333, 0.6667, 0.5216], ["N", 0.8333, 0.1667, 0.5216], ["Ga", 0.0, 0.5, 0.4805], ["Ga", 0.1667, 0.8333, 0.4805], ["Ga", 0.0, 0.0, 0.4805], ["Ga", 0.1667, 0.3333, 0.4805], ["Ga", 0.3333, 0.6667, 0.4805], ["Ga", 0.3333, 0.1667, 0.4805], ["Ga", 0.5, 0.5, 0.4805], ["Ga", 0.6667, 0.8333, 0.4805], ["Ga", 0.5, 0.0, 0.4805], ["Ga", 0.6667, 0.3333, 0.4805], ["Ga", 0.8333, 0.6667, 0.4805], ["Ga", 0.8333, 0.1667, 0.4805], ["N", 0.1667, 0.6667, 0.467], ["N", 0.3333, 1.0, 0.467], ["N", 0.1667, 0.1667, 0.467], ["N", 0.3333, 0.5, 0.467], ["N", 0.5, 0.8333, 0.467], ["N", 0.5, 0.3333, 0.467], ["N", 0.6667, 0.6667, 0.467], ["N", 0.8333, 1.0, 0.467], ["N", 0.6667, 0.1667, 0.467], ["N", 0.8333, 0.5, 0.467], ["N", 0.0, 0.8333, 0.467], ["N", 1.0, 0.3333, 0.467], ["Ga", 0.1667, 0.6667, 0.4259], ["Ga", 0.3333, 1.0, 0.4259], ["Ga", 0.1667, 0.1667, 0.4259], ["Ga", 0.3333, 0.5, 0.4259], ["Ga", 0.5, 0.8333, 0.4259], ["Ga", 0.5, 0.3333, 0.4259], ["Ga", 0.6667, 0.6667, 0.4259], ["Ga", 0.8333, 1.0, 0.4259], ["Ga", 0.6667, 0.1667, 0.4259], ["Ga", 0.8333, 0.5, 0.4259], ["Ga", 0.0, 0.8333, 0.4259], ["Ga", 1.0, 0.3333, 0.4259], ["N", 0.0, 0.5, 0.4125], ["N", 0.1667, 0.8333, 0.4125], ["N", 0.0, 0.0, 0.4125], ["N", 0.1667, 0.3333, 0.4125], ["N", 0.3333, 0.6667, 0.4125], ["N", 0.3333, 0.1667, 0.4125], ["N", 0.5, 0.5, 0.4125], ["N", 0.6667, 0.8333, 0.4125], ["N", 0.5, 0.0, 0.4125], ["N", 0.6667, 0.3333, 0.4125], ["N", 0.8333, 0.6667, 0.4125], ["N", 0.8333, 0.1667, 0.4125], ["Ga", 0.0, 0.5, 0.3713], ["Ga", 0.1667, 0.8333, 0.3713], ["Ga", 0.0, 0.0, 0.3713], ["Ga", 0.1667, 0.3333, 0.3713], ["Ga", 0.3333, 0.6667, 0.3713], ["Ga", 0.3333, 0.1667, 0.3713], ["Ga", 0.5, 0.5, 0.3713], ["Ga", 0.6667, 0.8333, 0.3713], ["Ga", 0.5, 0.0, 0.3713], ["Ga", 0.6667, 0.3333, 0.3713], ["Ga", 0.8333, 0.6667, 0.3713], ["Ga", 0.8333, 0.1667, 0.3713], ["N", 0.1667, 0.6667, 0.3579], ["N", 0.3333, 1.0, 0.3579], ["N", 0.1667, 0.1667, 0.3579], ["N", 0.3333, 0.5, 0.3579], ["N", 0.5, 0.8333, 0.3579], ["N", 0.5, 0.3333, 0.3579], ["N", 0.6667, 0.6667, 0.3579], ["N", 0.8333, 1.0, 0.3579], ["N", 0.6667, 0.1667, 0.3579], ["N", 0.8333, 0.5, 0.3579], ["N", 0.0, 0.8333, 0.3579], ["N", 1.0, 0.3333, 0.3579], ["H", 0.3333, 1.0, 0.3364], ["H", 0.1667, 0.1667, 0.3364], ["H", 0.3333, 0.5, 0.3364], ["H", 0.5, 0.8333, 0.3364], ["H", 0.6667, 0.6667, 0.3364], ["H", 0.6667, 0.1667, 0.3364], ["H", 0.8333, 0.5, 0.3364], ["H", 0.0, 0.8333, 0.3364], ["H", 1.0, 0.3333, 0.3364], ["Ga", 0.0017, 0.5015, 0.0004], ["Ga", 0.1705, 0.8386, 0.9994], ["Ga", 0.9883, 0.9897, 0.001], ["Ga", 0.1579, 0.3218, 0.0013], ["Ga", 0.3461, 0.6689, 0.9999], ["Ga", 0.3308, 0.1759, 0.0008], ["Ga", 0.4962, 0.4983, 0.0046], ["Ga", 0.6675, 0.834, 0.0021], ["Ga", 0.4948, 0.998, 0.0005], ["Ga", 0.6658, 0.3313, 0.9996], ["Ga", 0.8399, 0.6619, 0.9998], ["Ga", 0.8332, 0.1677, 0.0022], ["N", 0.1755, 0.6703, 0.0115], ["N", 0.333, 0.0086, 0.0133], ["N", 0.1552, 0.156, 0.0144], ["N", 0.3258, 0.492, 0.0134], ["N", 0.5032, 0.8358, 0.0149], ["N", 0.5016, 0.3352, 0.0144], ["N", 0.6694, 0.6645, 0.0122], ["N", 0.8298, 0.9991, 0.0151], ["N", 0.6631, 0.1636, 0.013], ["N", 0.8317, 0.4948, 0.0144], ["N", 0.0012, 0.8297, 0.0136], ["N", 0.0012, 0.3362, 0.0143], ["Ga", 0.168, 0.6674, 0.0538], ["Ga", 0.3332, 0.0012, 0.0544], ["Ga", 0.165, 0.1648, 0.055], ["Ga", 0.3313, 0.499, 0.0551], ["Ga", 0.5005, 0.8341, 0.0552], ["Ga", 0.5006, 0.3326, 0.0553], ["Ga", 0.6684, 0.6671, 0.0548], ["Ga", 0.8334, 0.0002, 0.0555], ["Ga", 0.6659, 0.1662, 0.0544], ["Ga", 0.8327, 0.4989, 0.0548], ["Ga", 0.0007, 0.833, 0.0546], ["Ga", 0.0003, 0.3342, 0.0551], ["N", 0.0, 0.5, 0.068], ["N", 0.1667, 0.8333, 0.068], ["N", 0.0, 0.0, 0.068], ["N", 0.1667, 0.3333, 0.068], ["N", 0.3333, 0.6667, 0.068], ["N", 0.3333, 0.1667, 0.068], ["N", 0.5, 0.5, 0.068], ["N", 0.6667, 0.8333, 0.068], ["N", 0.5, 0.0, 0.068], ["N", 0.6667, 0.3333, 0.068], ["N", 0.8333, 0.6667, 0.068], ["N", 0.8333, 0.1667, 0.068], ["Ga", 0.0, 0.5, 0.1092], ["Ga", 0.1667, 0.8333, 0.1092], ["Ga", 0.0, 0.0, 0.1092], ["Ga", 0.1667, 0.3333, 0.1092], ["Ga", 0.3333, 0.6667, 0.1092], ["Ga", 0.3333, 0.1667, 0.1092], ["Ga", 0.5, 0.5, 0.1092], ["Ga", 0.6667, 0.8333, 0.1092], ["Ga", 0.5, 0.0, 0.1092], ["Ga", 0.6667, 0.3333, 0.1092], ["Ga", 0.8333, 0.6667, 0.1092], ["Ga", 0.8333, 0.1667, 0.1092], ["N", 0.1667, 0.6667, 0.1226], ["N", 0.3333, 1.0, 0.1226], ["N", 0.1667, 0.1667, 0.1226], ["N", 0.3333, 0.5, 0.1226], ["N", 0.5, 0.8333, 0.1226], ["N", 0.5, 0.3333, 0.1226], ["N", 0.6667, 0.6667, 0.1226], ["N", 0.8333, 1.0, 0.1226], ["N", 0.6667, 0.1667, 0.1226], ["N", 0.8333, 0.5, 0.1226], ["N", 0.0, 0.8333, 0.1226], ["N", 1.0, 0.3333, 0.1226], ["Ga", 0.1667, 0.6667, 0.1637], ["Ga", 0.3333, 1.0, 0.1637], ["Ga", 0.1667, 0.1667, 0.1637], ["Ga", 0.3333, 0.5, 0.1637], ["Ga", 0.5, 0.8333, 0.1637], ["Ga", 0.5, 0.3333, 0.1637], ["Ga", 0.6667, 0.6667, 0.1637], ["Ga", 0.8333, 1.0, 0.1637], ["Ga", 0.6667, 0.1667, 0.1637], ["Ga", 0.8333, 0.5, 0.1637], ["Ga", 0.0, 0.8333, 0.1637], ["Ga", 1.0, 0.3333, 0.1637], ["N", 0.0, 0.5, 0.1772], ["N", 0.1667, 0.8333, 0.1772], ["N", 0.0, 0.0, 0.1772], ["N", 0.1667, 0.3333, 0.1772], ["N", 0.3333, 0.6667, 0.1772], ["N", 0.3333, 0.1667, 0.1772], ["N", 0.5, 0.5, 0.1772], ["N", 0.6667, 0.8333, 0.1772], ["N", 0.5, 0.0, 0.1772], ["N", 0.6667, 0.3333, 0.1772], ["N", 0.8333, 0.6667, 0.1772], ["N", 0.8333, 0.1667, 0.1772], ["Ga", 0.0, 0.5, 0.2183], ["Ga", 0.1667, 0.8333, 0.2183], ["Ga", 0.0, 0.0, 0.2183], ["Ga", 0.1667, 0.3333, 0.2183], ["Ga", 0.3333, 0.6667, 0.2183], ["Ga", 0.3333, 0.1667, 0.2183], ["Ga", 0.5, 0.5, 0.2183], ["Ga", 0.6667, 0.8333, 0.2183], ["Ga", 0.5, 0.0, 0.2183], ["Ga", 0.6667, 0.3333, 0.2183], ["Ga", 0.8333, 0.6667, 0.2183], ["Ga", 0.8333, 0.1667, 0.2183], ["N", 0.1667, 0.6667, 0.2318], ["N", 0.3333, 1.0, 0.2318], ["N", 0.1667, 0.1667, 0.2318], ["N", 0.3333, 0.5, 0.2318], ["N", 0.5, 0.8333, 0.2318], ["N", 0.5, 0.3333, 0.2318], ["N", 0.6667, 0.6667, 0.2318], ["N", 0.8333, 1.0, 0.2318], ["N", 0.6667, 0.1667, 0.2318], ["N", 0.8333, 0.5, 0.2318], ["N", 0.0, 0.8333, 0.2318], ["N", 1.0, 0.3333, 0.2318], ["H", 0.3333, 1.0, 0.2532], ["H", 0.1667, 0.1667, 0.2532], ["H", 0.3333, 0.5, 0.2532], ["H", 0.5, 0.8333, 0.2532], ["H", 0.6667, 0.6667, 0.2532], ["H", 0.6667, 0.1667, 0.2532], ["H", 0.8333, 0.5, 0.2532], ["H", 0.0, 0.8333, 0.2532], ["H", 1.0, 0.3333, 0.2532], ["O", 0.9453, 0.3532, 0.8361], ["O", 0.0335, 0.6306, 0.8315], ["O", 0.3058, 0.3755, 0.7241], ["O", 0.8392, 0.5951, 0.6734], ["B", 0.6998, 0.0181, 0.8659], ["O", 0.8203, 0.0505, 0.7414], ["B", 0.662, 0.996, 0.628], ["O", 0.5909, 0.3478, 0.8654], ["O", 0.108, 0.2628, 0.9612], ["O", 0.4335, 0.0967, 0.7052], ["O", 0.2755, 0.1006, 0.7999], ["O", 0.4663, 0.3, 0.8214], ["B", 0.494, 0.7682, 0.8662], ["B", 0.5094, 0.6624, 0.7846], ["O", 0.3133, 0.1113, 0.8493], ["B", 0.3376, 0.0947, 0.6875], ["O", 0.189, 0.8707, 0.6268], ["B", 0.8674, 0.2542, 0.8546], ["O", 0.3905, 0.7604, 0.8836], ["O", 0.1457, 0.2957, 0.6274], ["O", 0.323, 0.2707, 0.9686], ["O", 0.4444, 0.6626, 0.9678], ["O", 0.9758, 0.4955, 0.9625], ["La", 0.0813, 0.6707, 0.6575], ["B", 0.2673, 0.2587, 0.8968], ["O", 0.8123, 0.831, 0.7373], ["O", 0.57, 0.2894, 0.9142], ["B", 0.9671, 0.2056, 0.9486], ["O", 0.6669, 0.5269, 0.7108], ["O", 0.7725, 0.2397, 0.7375], ["B", 0.2008, 0.4785, 0.824], ["B", 0.5416, 0.7611, 0.9503], ["O", 0.5946, 0.5291, 0.8382], ["O", 0.1482, 0.6666, 0.7847], ["B", 0.9404, 0.1154, 0.6884], ["B", 0.4041, 0.7861, 0.9113], ["O", 0.8746, 0.2336, 0.7917], ["O", 0.5014, 0.6538, 0.8597], ["O", 0.5931, 0.8973, 0.8564], ["O", 0.9072, 0.2781, 0.8823], ["O", 0.4679, 0.6313, 0.6535], ["O", 0.4832, 0.9188, 0.6907], ["O", 0.6167, 0.384, 0.6689], ["O", 0.0102, 0.2905, 0.7352], ["O", 0.9386, 0.9463, 0.9637], ["B", 0.594, 0.3902, 0.6401], ["B", 0.8715, 0.1977, 0.7288], ["O", 0.6854, 0.6046, 0.7576], ["O", 0.5099, 0.9832, 0.7374], ["B", 0.7009, 0.7327, 0.7521], ["O", 0.6083, 0.7631, 0.7651], ["O", 0.3279, 0.1268, 0.6273], ["O", 0.2387, 0.4074, 0.8425], ["O", 0.031, 0.1786, 0.6672], ["B", 0.3153, 0.0491, 0.778], ["La", 0.0323, 0.8311, 0.917], ["B", 0.3523, 0.1686, 0.8232], ["O", 0.5317, 0.4552, 0.6285], ["O", 0.793, 0.1226, 0.6267], ["O", 0.2006, 0.9777, 0.889], ["O", 0.5663, 0.6969, 0.8117], ["B", 0.5019, 0.0348, 0.7636], ["B", 0.0037, 0.0195, 0.8337], ["O", 0.2644, 0.9887, 0.6688], ["O", 0.146, 0.6192, 0.7109], ["B", 0.5245, 0.3239, 0.8905], ["B", 0.8031, 0.6632, 0.6529], ["B", 0.3092, 0.2926, 0.7074], ["B", 0.3206, 0.8731, 0.9505], ["B", 0.4734, 0.9997, 0.7114], ["O", 0.8803, 0.9479, 0.8218], ["O", 0.0774, 0.1682, 0.8317], ["O", 0.1688, 0.2314, 0.8771], ["B", 0.5481, 0.3909, 0.8417], ["O", 0.6112, 0.8011, 0.6874], ["O", 0.1103, 0.4065, 0.8015], ["O", 0.6831, 0.8331, 0.9614], ["O", 0.7955, 0.4589, 0.9303], ["O", 0.8785, 0.6909, 0.6289], ["B", 0.2601, 0.6355, 0.6988], ["O", 0.2412, 0.613, 0.8288], ["O", 0.3833, 0.5646, 0.7783], ["O", 0.7559, 0.038, 0.8926], ["O", 0.6215, 0.3037, 0.9626], ["O", 0.3058, 0.8054, 0.9253], ["O", 0.9741, 0.4761, 0.6309], ["B", 0.3464, 0.6294, 0.6493], ["B", 0.8839, 0.5321, 0.9521], ["B", 0.1649, 0.2691, 0.8496], ["O", 0.545, 0.0087, 0.6276], ["O", 0.8248, 0.834, 0.9218], ["O", 0.7074, 0.6988, 0.6589], ["B", 0.72, 0.4775, 0.6895], ["O", 0.3007, 0.6637, 0.6263], ["O", 0.4059, 0.3362, 0.8918], ["B", 0.8201, 0.8749, 0.9472], ["O", 0.758, 0.1252, 0.8466], ["O", 0.7227, 0.4183, 0.7482], ["O", 0.8561, 0.1698, 0.6963], ["O", 0.4438, 0.9331, 0.9644], ["B", 0.7608, 0.3488, 0.7294], ["O", 0.2478, 0.5912, 0.671], ["O", 0.019, 0.0394, 0.6282], ["O", 0.5187, 0.793, 0.9246], ["O", 0.3056, 0.2012, 0.6899], ["O", 0.0611, 0.9571, 0.85], ["O", 0.4422, 0.1205, 0.7657], ["O", 0.9574, 0.1826, 0.921], ["B", 0.1722, 0.6792, 0.8167], ["B", 0.9683, 0.324, 0.8085], ["B", 0.552, 0.6245, 0.8358], ["O", 0.9813, 0.6627, 0.8814], ["B", 0.6629, 0.3506, 0.9358], ["O", 0.246, 0.8306, 0.816], ["B", 0.0082, 0.6499, 0.8565], ["O", 0.7843, 0.3967, 0.7016], ["O", 0.2273, 0.9113, 0.7694], ["O", 0.3915, 0.6931, 0.7113], ["B", 0.8516, 0.9624, 0.7273], ["B", 0.1918, 0.0127, 0.8623], ["O", 0.539, 0.9931, 0.7864], ["O", 0.6616, 0.8735, 0.6268], ["La", 0.7971, 0.2881, 0.6581], ["O", 0.2144, 0.206, 0.9234], ["B", 0.4982, 0.8055, 0.6973], ["B", 0.0662, 0.1682, 0.6396], ["La", 0.7435, 0.9993, 0.7929], ["B", 0.5971, 0.7128, 0.6655], ["B", 0.2616, 0.0013, 0.6394], ["B", 0.6919, 0.5164, 0.7384], ["O", 0.8573, 0.1755, 0.9645], ["O", 0.6539, 0.3255, 0.6251], ["O", 0.1982, 0.8644, 0.9606], ["O", 0.9329, 0.0055, 0.7034], ["B", 0.2217, 0.2463, 0.9499], ["La", 0.1786, 0.4876, 0.7523], ["B", 0.2096, 0.8113, 0.788], ["B", 0.8707, 0.1652, 0.8991], ["O", 0.8764, 0.6463, 0.9624]]}, "structure_after_r2scan": {"lattice_angstrom": [[9.567, 5.524, 0.0], [-9.567, 5.524, 0.0], [0.0, 0.0, 47.583]], "sites_fractional": [["Ga", 0.9958, 0.4953, 0.593], ["Ga", 0.1699, 0.8379, 0.589], ["Ga", 0.0032, 0.0049, 0.5906], ["Ga", 0.1692, 0.3293, 0.5895], ["Ga", 0.3317, 0.6624, 0.5879], ["Ga", 0.3324, 0.1621, 0.5887], ["Ga", 0.5049, 0.4932, 0.5914], ["Ga", 0.6668, 0.8317, 0.5885], ["Ga", 0.5009, 0.9978, 0.5889], ["Ga", 0.6642, 0.3303, 0.5869], ["Ga", 0.8367, 0.6714, 0.5907], ["Ga", 0.8326, 0.163, 0.588], ["N", 0.161, 0.6643, 0.5772], ["N", 0.337, 0.9976, 0.5753], ["N", 0.1694, 0.165, 0.5749], ["N", 0.3382, 0.4965, 0.5771], ["N", 0.4984, 0.8293, 0.5753], ["N", 0.4967, 0.3282, 0.575], ["N", 0.6672, 0.665, 0.5773], ["N", 0.8348, 0.998, 0.5753], ["N", 0.6672, 0.1653, 0.5748], ["N", 0.8341, 0.5023, 0.5771], ["N", 0.0025, 0.8371, 0.5768], ["N", 0.0002, 0.3331, 0.5772], ["Ga", 0.1648, 0.666, 0.5358], ["Ga", 0.3341, 0.9999, 0.5347], ["Ga", 0.1669, 0.1662, 0.5349], ["Ga", 0.3346, 0.4991, 0.5357], ["Ga", 0.4999, 0.8332, 0.5348], ["Ga", 0.4988, 0.3327, 0.5347], ["Ga", 0.6666, 0.6662, 0.5357], ["Ga", 0.8343, 1.0, 0.5349], ["Ga", 0.6665, 0.1663, 0.5345], ["Ga", 0.8346, 0.5013, 0.5358], ["Ga", 0.0003, 0.8345, 0.5356], ["Ga", 0.0002, 0.3341, 0.5357], ["N", 0.0, 0.5, 0.5216], ["N", 0.1667, 0.8333, 0.5216], ["N", 0.0, 0.0, 0.5216], ["N", 0.1667, 0.3333, 0.5216], ["N", 0.3333, 0.6667, 0.5216], ["N", 0.3333, 0.1667, 0.5216], ["N", 0.5, 0.5, 0.5216], ["N", 0.6667, 0.8333, 0.5216], ["N", 0.5, 0.0, 0.5216], ["N", 0.6667, 0.3333, 0.5216], ["N", 0.8333, 0.6667, 0.5216], ["N", 0.8333, 0.1667, 0.5216], ["Ga", 0.0, 0.5, 0.4805], ["Ga", 0.1667, 0.8333, 0.4805], ["Ga", 0.0, 0.0, 0.4805], ["Ga", 0.1667, 0.3333, 0.4805], ["Ga", 0.3333, 0.6667, 0.4805], ["Ga", 0.3333, 0.1667, 0.4805], ["Ga", 0.5, 0.5, 0.4805], ["Ga", 0.6667, 0.8333, 0.4805], ["Ga", 0.5, 0.0, 0.4805], ["Ga", 0.6667, 0.3333, 0.4805], ["Ga", 0.8333, 0.6667, 0.4805], ["Ga", 0.8333, 0.1667, 0.4805], ["N", 0.1667, 0.6667, 0.467], ["N", 0.3333, 1.0, 0.467], ["N", 0.1667, 0.1667, 0.467], ["N", 0.3333, 0.5, 0.467], ["N", 0.5, 0.8333, 0.467], ["N", 0.5, 0.3333, 0.467], ["N", 0.6667, 0.6667, 0.467], ["N", 0.8333, 1.0, 0.467], ["N", 0.6667, 0.1667, 0.467], ["N", 0.8333, 0.5, 0.467], ["N", 0.0, 0.8333, 0.467], ["N", 1.0, 0.3333, 0.467], ["Ga", 0.1667, 0.6667, 0.4259], ["Ga", 0.3333, 1.0, 0.4259], ["Ga", 0.1667, 0.1667, 0.4259], ["Ga", 0.3333, 0.5, 0.4259], ["Ga", 0.5, 0.8333, 0.4259], ["Ga", 0.5, 0.3333, 0.4259], ["Ga", 0.6667, 0.6667, 0.4259], ["Ga", 0.8333, 1.0, 0.4259], ["Ga", 0.6667, 0.1667, 0.4259], ["Ga", 0.8333, 0.5, 0.4259], ["Ga", 0.0, 0.8333, 0.4259], ["Ga", 1.0, 0.3333, 0.4259], ["N", 0.0, 0.5, 0.4125], ["N", 0.1667, 0.8333, 0.4125], ["N", 0.0, 0.0, 0.4125], ["N", 0.1667, 0.3333, 0.4125], ["N", 0.3333, 0.6667, 0.4125], ["N", 0.3333, 0.1667, 0.4125], ["N", 0.5, 0.5, 0.4125], ["N", 0.6667, 0.8333, 0.4125], ["N", 0.5, 0.0, 0.4125], ["N", 0.6667, 0.3333, 0.4125], ["N", 0.8333, 0.6667, 0.4125], ["N", 0.8333, 0.1667, 0.4125], ["Ga", 0.0, 0.5, 0.3713], ["Ga", 0.1667, 0.8333, 0.3713], ["Ga", 0.0, 0.0, 0.3713], ["Ga", 0.1667, 0.3333, 0.3713], ["Ga", 0.3333, 0.6667, 0.3713], ["Ga", 0.3333, 0.1667, 0.3713], ["Ga", 0.5, 0.5, 0.3713], ["Ga", 0.6667, 0.8333, 0.3713], ["Ga", 0.5, 0.0, 0.3713], ["Ga", 0.6667, 0.3333, 0.3713], ["Ga", 0.8333, 0.6667, 0.3713], ["Ga", 0.8333, 0.1667, 0.3713], ["N", 0.1667, 0.6667, 0.3579], ["N", 0.3333, 1.0, 0.3579], ["N", 0.1667, 0.1667, 0.3579], ["N", 0.3333, 0.5, 0.3579], ["N", 0.5, 0.8333, 0.3579], ["N", 0.5, 0.3333, 0.3579], ["N", 0.6667, 0.6667, 0.3579], ["N", 0.8333, 1.0, 0.3579], ["N", 0.6667, 0.1667, 0.3579], ["N", 0.8333, 0.5, 0.3579], ["N", 0.0, 0.8333, 0.3579], ["N", 1.0, 0.3333, 0.3579], ["H", 0.3333, 1.0, 0.3364], ["H", 0.1667, 0.1667, 0.3364], ["H", 0.3333, 0.5, 0.3364], ["H", 0.5, 0.8333, 0.3364], ["H", 0.6667, 0.6667, 0.3364], ["H", 0.6667, 0.1667, 0.3364], ["H", 0.8333, 0.5, 0.3364], ["H", 0.0, 0.8333, 0.3364], ["H", 1.0, 0.3333, 0.3364], ["Ga", 0.0011, 0.5021, 0.0003], ["Ga", 0.1684, 0.8393, 0.999], ["Ga", 0.9869, 0.9898, 0.0], ["Ga", 0.1588, 0.3265, 0.0025], ["Ga", 0.3444, 0.6691, 0.0], ["Ga", 0.3334, 0.1804, 0.0019], ["Ga", 0.4851, 0.488, 0.0002], ["Ga", 0.6654, 0.8319, 0.0018], ["Ga", 0.4935, 0.998, 0.0001], ["Ga", 0.6653, 0.3322, 0.9993], ["Ga", 0.8371, 0.6613, 0.9993], ["Ga", 0.8339, 0.1673, 0.0012], ["N", 0.1742, 0.6718, 0.0115], ["N", 0.332, 0.0092, 0.0132], ["N", 0.1555, 0.157, 0.0137], ["N", 0.3256, 0.4955, 0.0144], ["N", 0.5024, 0.8365, 0.0148], ["N", 0.5035, 0.3355, 0.0152], ["N", 0.663, 0.6589, 0.0111], ["N", 0.8287, 0.9982, 0.0148], ["N", 0.6636, 0.164, 0.0123], ["N", 0.8316, 0.4955, 0.0143], ["N", 0.9992, 0.8302, 0.0134], ["N", 0.999, 0.336, 0.0146], ["Ga", 0.1681, 0.6676, 0.0536], ["Ga", 0.3331, 0.0013, 0.0544], ["Ga", 0.1648, 0.1646, 0.0549], ["Ga", 0.3327, 0.5, 0.0551], ["Ga", 0.5005, 0.8341, 0.0551], ["Ga", 0.5014, 0.334, 0.0553], ["Ga", 0.6665, 0.6648, 0.0537], ["Ga", 0.8331, 0.0001, 0.0551], ["Ga", 0.666, 0.1664, 0.0539], ["Ga", 0.8327, 0.4992, 0.0546], ["Ga", 0.0002, 0.833, 0.0543], ["Ga", 0.9998, 0.3342, 0.0551], ["N", 0.0, 0.5, 0.068], ["N", 0.1667, 0.8333, 0.068], ["N", 0.0, 0.0, 0.068], ["N", 0.1667, 0.3333, 0.068], ["N", 0.3333, 0.6667, 0.068], ["N", 0.3333, 0.1667, 0.068], ["N", 0.5, 0.5, 0.068], ["N", 0.6667, 0.8333, 0.068], ["N", 0.5, 0.0, 0.068], ["N", 0.6667, 0.3333, 0.068], ["N", 0.8333, 0.6667, 0.068], ["N", 0.8333, 0.1667, 0.068], ["Ga", 0.0, 0.5, 0.1092], ["Ga", 0.1667, 0.8333, 0.1092], ["Ga", 0.0, 0.0, 0.1092], ["Ga", 0.1667, 0.3333, 0.1092], ["Ga", 0.3333, 0.6667, 0.1092], ["Ga", 0.3333, 0.1667, 0.1092], ["Ga", 0.5, 0.5, 0.1092], ["Ga", 0.6667, 0.8333, 0.1092], ["Ga", 0.5, 0.0, 0.1092], ["Ga", 0.6667, 0.3333, 0.1092], ["Ga", 0.8333, 0.6667, 0.1092], ["Ga", 0.8333, 0.1667, 0.1092], ["N", 0.1667, 0.6667, 0.1226], ["N", 0.3333, 1.0, 0.1226], ["N", 0.1667, 0.1667, 0.1226], ["N", 0.3333, 0.5, 0.1226], ["N", 0.5, 0.8333, 0.1226], ["N", 0.5, 0.3333, 0.1226], ["N", 0.6667, 0.6667, 0.1226], ["N", 0.8333, 1.0, 0.1226], ["N", 0.6667, 0.1667, 0.1226], ["N", 0.8333, 0.5, 0.1226], ["N", 0.0, 0.8333, 0.1226], ["N", 1.0, 0.3333, 0.1226], ["Ga", 0.1667, 0.6667, 0.1637], ["Ga", 0.3333, 1.0, 0.1637], ["Ga", 0.1667, 0.1667, 0.1637], ["Ga", 0.3333, 0.5, 0.1637], ["Ga", 0.5, 0.8333, 0.1637], ["Ga", 0.5, 0.3333, 0.1637], ["Ga", 0.6667, 0.6667, 0.1637], ["Ga", 0.8333, 1.0, 0.1637], ["Ga", 0.6667, 0.1667, 0.1637], ["Ga", 0.8333, 0.5, 0.1637], ["Ga", 0.0, 0.8333, 0.1637], ["Ga", 1.0, 0.3333, 0.1637], ["N", 0.0, 0.5, 0.1772], ["N", 0.1667, 0.8333, 0.1772], ["N", 0.0, 0.0, 0.1772], ["N", 0.1667, 0.3333, 0.1772], ["N", 0.3333, 0.6667, 0.1772], ["N", 0.3333, 0.1667, 0.1772], ["N", 0.5, 0.5, 0.1772], ["N", 0.6667, 0.8333, 0.1772], ["N", 0.5, 0.0, 0.1772], ["N", 0.6667, 0.3333, 0.1772], ["N", 0.8333, 0.6667, 0.1772], ["N", 0.8333, 0.1667, 0.1772], ["Ga", 0.0, 0.5, 0.2183], ["Ga", 0.1667, 0.8333, 0.2183], ["Ga", 0.0, 0.0, 0.2183], ["Ga", 0.1667, 0.3333, 0.2183], ["Ga", 0.3333, 0.6667, 0.2183], ["Ga", 0.3333, 0.1667, 0.2183], ["Ga", 0.5, 0.5, 0.2183], ["Ga", 0.6667, 0.8333, 0.2183], ["Ga", 0.5, 0.0, 0.2183], ["Ga", 0.6667, 0.3333, 0.2183], ["Ga", 0.8333, 0.6667, 0.2183], ["Ga", 0.8333, 0.1667, 0.2183], ["N", 0.1667, 0.6667, 0.2318], ["N", 0.3333, 1.0, 0.2318], ["N", 0.1667, 0.1667, 0.2318], ["N", 0.3333, 0.5, 0.2318], ["N", 0.5, 0.8333, 0.2318], ["N", 0.5, 0.3333, 0.2318], ["N", 0.6667, 0.6667, 0.2318], ["N", 0.8333, 1.0, 0.2318], ["N", 0.6667, 0.1667, 0.2318], ["N", 0.8333, 0.5, 0.2318], ["N", 0.0, 0.8333, 0.2318], ["N", 1.0, 0.3333, 0.2318], ["H", 0.3333, 1.0, 0.2532], ["H", 0.1667, 0.1667, 0.2532], ["H", 0.3333, 0.5, 0.2532], ["H", 0.5, 0.8333, 0.2532], ["H", 0.6667, 0.6667, 0.2532], ["H", 0.6667, 0.1667, 0.2532], ["H", 0.8333, 0.5, 0.2532], ["H", 0.0, 0.8333, 0.2532], ["H", 1.0, 0.3333, 0.2532], ["O", 0.9538, 0.3922, 0.8377], ["O", 0.04, 0.662, 0.8288], ["O", 0.3117, 0.438, 0.7113], ["O", 0.8346, 0.6185, 0.6737], ["B", 0.7153, 0.0534, 0.8666], ["O", 0.8404, 0.0848, 0.743], ["B", 0.6599, 0.9947, 0.6282], ["O", 0.6199, 0.3943, 0.8657], ["O", 0.1216, 0.285, 0.9621], ["O", 0.4123, 0.136, 0.7087], ["O", 0.2685, 0.1346, 0.8066], ["O", 0.4631, 0.3338, 0.826], ["B", 0.5094, 0.802, 0.8661], ["B", 0.5265, 0.6989, 0.7838], ["O", 0.3125, 0.1496, 0.856], ["B", 0.3256, 0.1237, 0.6875], ["O", 0.1878, 0.8761, 0.6286], ["B", 0.8772, 0.2915, 0.8561], ["O", 0.3999, 0.7865, 0.8827], ["O", 0.1569, 0.3019, 0.6269], ["O", 0.347, 0.3255, 0.9728], ["O", 0.4373, 0.6618, 0.9671], ["O", 0.9768, 0.4937, 0.9624], ["La", 0.0713, 0.6746, 0.6596], ["B", 0.3057, 0.3386, 0.8969], ["O", 0.8271, 0.8627, 0.7363], ["O", 0.567, 0.3246, 0.9145], ["B", 0.9822, 0.2228, 0.9485], ["O", 0.6611, 0.5361, 0.7105], ["O", 0.7937, 0.2765, 0.739], ["B", 0.2133, 0.5271, 0.824], ["B", 0.5353, 0.7631, 0.9501], ["O", 0.6177, 0.5685, 0.8363], ["O", 0.1661, 0.7193, 0.7835], ["B", 0.9514, 0.1454, 0.6892], ["B", 0.4057, 0.7987, 0.9106], ["O", 0.888, 0.2687, 0.7936], ["O", 0.5237, 0.6918, 0.8591], ["O", 0.6049, 0.9343, 0.8576], ["O", 0.9247, 0.3112, 0.8835], ["O", 0.4871, 0.6746, 0.6533], ["O", 0.5514, 0.0393, 0.693], ["O", 0.6263, 0.3946, 0.6688], ["O", 0.0303, 0.3264, 0.737], ["O", 0.9335, 0.9452, 0.9629], ["B", 0.6009, 0.3999, 0.6401], ["B", 0.8918, 0.2321, 0.731], ["O", 0.6945, 0.6362, 0.7559], ["O", 0.5171, 0.0512, 0.7411], ["B", 0.7157, 0.7671, 0.7516], ["O", 0.6275, 0.802, 0.7649], ["O", 0.3283, 0.1317, 0.6268], ["O", 0.2523, 0.4586, 0.8428], ["O", 0.0175, 0.1947, 0.6646], ["B", 0.3161, 0.0973, 0.7836], ["La", 0.023, 0.8348, 0.9168], ["B", 0.3489, 0.204, 0.8295], ["O", 0.5477, 0.4739, 0.6284], ["O", 0.7828, 0.1251, 0.6265], ["O", 0.1935, 0.0168, 0.896], ["O", 0.5796, 0.733, 0.811], ["B", 0.5066, 0.0915, 0.7684], ["B", 0.0052, 0.0687, 0.8395], ["O", 0.2652, 0.0103, 0.6699], ["O", 0.187, 0.6626, 0.7112], ["B", 0.5459, 0.3738, 0.8897], ["B", 0.7997, 0.6912, 0.654], ["B", 0.3067, 0.338, 0.699], ["B", 0.3184, 0.8775, 0.9502], ["B", 0.4899, 0.0739, 0.7152], ["O", 0.884, 0.9973, 0.8267], ["O", 0.0806, 0.2172, 0.837], ["O", 0.1952, 0.3018, 0.8802], ["B", 0.5644, 0.4315, 0.8428], ["O", 0.636, 0.8948, 0.6768], ["O", 0.119, 0.4534, 0.8023], ["O", 0.6767, 0.8361, 0.9613], ["O", 0.8012, 0.4641, 0.9297], ["O", 0.867, 0.7081, 0.6289], ["B", 0.3107, 0.7242, 0.6987], ["O", 0.2596, 0.6639, 0.8274], ["O", 0.4026, 0.6002, 0.7763], ["O", 0.7824, 0.0675, 0.892], ["O", 0.622, 0.3189, 0.9622], ["O", 0.3049, 0.8147, 0.9244], ["O", 0.9674, 0.4815, 0.6323], ["B", 0.3679, 0.6769, 0.6485], ["B", 0.8872, 0.5333, 0.9521], ["B", 0.1771, 0.3249, 0.8525], ["O", 0.5352, 0.9915, 0.6271], ["O", 0.8125, 0.8319, 0.9216], ["O", 0.7237, 0.747, 0.6628], ["B", 0.7245, 0.4964, 0.6897], ["O", 0.2913, 0.642, 0.6251], ["O", 0.439, 0.4046, 0.8875], ["B", 0.8118, 0.8753, 0.947], ["O", 0.7627, 0.1658, 0.8486], ["O", 0.7461, 0.4574, 0.7482], ["O", 0.8749, 0.205, 0.6986], ["O", 0.4423, 0.9372, 0.964], ["B", 0.7819, 0.3841, 0.7302], ["O", 0.3033, 0.7129, 0.6693], ["O", 0.0173, 0.0467, 0.6281], ["O", 0.5149, 0.7971, 0.9244], ["O", 0.2918, 0.2294, 0.6852], ["O", 0.0601, 0.0075, 0.857], ["O", 0.4458, 0.1752, 0.7726], ["O", 0.9826, 0.2132, 0.9207], ["B", 0.1848, 0.7249, 0.8155], ["B", 0.9789, 0.3637, 0.8101], ["B", 0.5724, 0.6624, 0.8351], ["O", 0.9851, 0.6804, 0.8793], ["B", 0.6637, 0.3685, 0.9354], ["O", 0.2488, 0.8745, 0.8169], ["B", 0.0123, 0.6704, 0.8541], ["O", 0.8002, 0.4254, 0.7016], ["O", 0.2313, 0.9649, 0.7716], ["O", 0.4422, 0.8051, 0.7095], ["B", 0.8731, 0.9986, 0.7286], ["B", 0.1892, 0.0571, 0.8693], ["O", 0.5476, 0.0441, 0.7897], ["O", 0.671, 0.8759, 0.6265], ["La", 0.7804, 0.2804, 0.6609], ["O", 0.2784, 0.3049, 0.925], ["B", 0.5451, 0.9104, 0.6933], ["B", 0.0666, 0.177, 0.639], ["La", 0.7464, 0.0362, 0.7946], ["B", 0.622, 0.7826, 0.6595], ["B", 0.2604, 0.01, 0.6404], ["B", 0.7003, 0.5437, 0.7379], ["O", 0.8676, 0.1775, 0.9639], ["O", 0.647, 0.322, 0.6253], ["O", 0.1957, 0.8672, 0.9604], ["O", 0.9561, 0.0438, 0.7048], ["B", 0.2537, 0.3064, 0.9516], ["La", 0.1948, 0.5282, 0.7519], ["B", 0.2161, 0.8607, 0.7888], ["B", 0.8929, 0.1959, 0.8991], ["O", 0.8803, 0.6477, 0.9624]]}, "definitions": "The barrier for holes is the channel's valence edge less the insulator's, and that for electrons is the insulator's conduction edge less the channel's. By our own rule, the glass's valence edge passes over one filled level for every 20 anions, which in oxides usually puts it 0.2 to 0.7 eV under the highest, and with nitrogen can put it further. Its conduction edge passes over up to as many empty levels that are spread over fewer than ten atoms.", "run_times": ["r²SCAN and HSE06 on the channel's crystal (4 atoms): 11 s on 16 vCPUs (Intel Xeon).", "melt, quench and vibrations of the glass with PET-MAD, 6 runs (125 atoms): 1,026 to 1,188 s each on 4 vCPUs (Intel Xeon).", "r²SCAN relaxation of the glass in the DFT code, 6 runs (125 atoms): 302 to 1,343 s each on 16 vCPUs (AMD EPYC, Intel Xeon).", "levels of the glass in the DFT code, once with HSE06 and twice with dielectric-dependent PBE0, 6 runs (125 atoms): 295 to 780 s each on 16 vCPUs (Intel Xeon).", "melt and quench of the insulator on the channel with PET-MAD, 10 runs (307 atoms): 1,076 to 1,894 s each on 16 vCPUs (AMD EPYC, Intel Xeon).", "r²SCAN relaxation of the stack in the DFT code, 10 runs (397 atoms): 549 to 1,030 s each on 16 vCPUs (Intel Xeon)."]}